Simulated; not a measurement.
{"material": "amorphous SiO₂/largely crystalline HfO₂ with an oxide layer of 75% Y and 25% W", "family": "dipole layers between amorphous silica and largely crystalline hafnia", "design": {"dopant": "Y", "codopant": "W", "share": 25}, "added_cations_1e14_per_cm2": {"W": 1.81, "Y": 5.44}, "method": "Learned potentials made this structure. NEP89 quenched the two films, and PET-MAD relaxed them, and then, with every mass set to 25 u, melted the middle of the stack at 5000 K, held it at 3200 K for 4.5 ps, cooled it to 1400 K in 9 ps and then to 100 K, and relaxed it. r²SCAN at 500 eV (PAW, Γ point, dipole correction) then relaxed it for up to 12 steps, towards 0.12 eV/Å. Atoms tagged 0 stayed where the potentials put them, and those tagged 2 moved as one body. The undoped stacks' and crystalline oxides' values were calculated beforehand in the DFT code, with the same PAW files. A threshold shift is the vacuum step of a blank, which is the same stack with a layer of HfO₂, less this stack's.", "check_against_measurements": "This method missed its check: for six elements, differences between mean shifts were 0.32 V off, where 0.25 was allowed and predicting no change gives 0.44. That supports a large change's direction, and not its size. The other quantities are unchecked. No measured shift was compared for W. Measured with Y alone, in other stacks: −0.14 V for 0.1 nm of its oxide, and −0.22 V for 0.7 nm (Zheng et al., IEEE Transactions on Electron Devices, 2022).", "limits": "There is no silicon channel, gate metal or fixed charge, and the layer was put at the interface by hand. The potentials have no explicit long-range electrostatics. PET-MAD's energies favour large dipoles more than r²SCAN's do, so it probably exaggerates differences between layers. The slab's free faces can set its gap. The melt's height is fixed by an assumed volume for each oxide, which the added thickness mostly repeats.", "note": "This is one small glass. Its step scatters from glass to glass by 0.6 to 1.2 V, depending on the layer, so only the mean of many is a prediction. A state's shares are as the DFT code divides it among the atoms, and another division would give other shares.", "zero_of_the_shifts": "The blank only adds HfO₂ to HfO₂, which should shift nothing, yet its vacuum step lies 0.26 ± 0.05 V from that of the stack with no layer, for an unknown cause. So the zero of these shifts is unsure by about that much, and those from the blank were mostly more negative than the measured ones.", "threshold_shift_of_all_cells_V": {"mean": -0.401, "standard_error": 0.072, "cells": 128, "mean_from_the_stack_with_no_layer": -0.137}, "r2SCAN": {"vacuum_step_hafnia_less_silica_eV": -2.024, "slab_gap_eV": 2.471, "highest_filled_state_shares": {"O": 0.94, "Si": 0.0, "Hf": 0.04, "W": 0.0, "Y": 0.02}, "lowest_empty_state_shares": {"O": 0.38, "Si": 0.0, "Hf": 0.05, "W": 0.55, "Y": 0.01}, "threshold_shift_V": 0.398, "largest_force_left_eV_per_angstrom": 0.113, "dopants": {"W": {"effective_coordination_number": 4.51, "oxygen_bond_angstrom": 1.859, "share_of_its_oxygens_on_Si": 0.18, "share_of_its_oxygens_on_Hf": 0.64}, "Y": {"effective_coordination_number": 5.15, "oxygen_bond_angstrom": 2.269, "share_of_its_oxygens_on_Si": 0.38, "share_of_its_oxygens_on_Hf": 0.62}}, "Si_O_Si_bridges": 41, "oxygens_on_one_Si": 14, "O_O_bonds": 0}, "structure_from_the_learned_potentials": {"cell_angstrom": [10.5, 10.5, 30.0], "elements": "O Si O O O O O O O O O O O Si Si Si O O Si Si O O O O Si Si O Si Si O Si O Si O O O O Si O Si Si O O O Si O O O O O Si O O O O O O O Si O Si O Si O O Si Si Si Si O O O O Hf O O O Hf O O O Hf O O Hf O O Hf Hf O O Hf O O O O Hf O O O O Hf Hf O Hf O Hf Hf O Hf O O O Hf O O Hf O O Hf O O O Hf Hf O Hf O O O O Hf Hf O O Hf O O O O O Hf O O W O O O O O O O O O Y O O Y O O Y Y Y W O O Y", "tags": "10011000111011110011001000001110011011000111110101101001111000011100110012112122211122112221111112212122222121121222112122112111221221122111222111111111111111111111111", "positions_angstrom": [[8.828, 8.394, 12.487], [8.002, 7.991, 6.282], [7.133, 3.147, 7.653], [7.779, 6.715, 9.792], [1.057, 4.984, 10.77], [8.863, 3.274, 5.745], [6.727, 7.056, 5.895], [1.797, 2.548, 8.732], [0.687, 9.619, 11.873], [4.543, 5.152, 12.838], [3.003, 6.566, 11.35], [3.029, 1.208, 6.818], [8.812, 0.317, 11.47], [3.497, 1.857, 12.575], [10.487, 9.162, 15.954], [3.441, 6.38, 12.935], [7.755, 9.486, 5.62], [6.931, 1.698, 5.396], [4.796, 4.321, 11.47], [1.822, 10.208, 10.842], [6.109, 5.636, 8.028], [7.339, 0.576, 7.756], [10.009, 2.475, 10.697], [2.779, 5.827, 8.633], [5.842, 5.8, 6.441], [6.678, 1.872, 8.523], [9.803, 2.257, 8.2], [6.895, 0.259, 6.197], [4.368, 8.974, 9.824], [2.161, 5.884, 13.851], [8.755, 7.718, 13.956], [10.271, 7.116, 8.413], [10.006, 3.238, 6.882], [2.815, 0.82, 11.531], [4.93, 2.74, 12.081], [5.298, 10.439, 6.2], [5.953, 5.071, 10.609], [8.5, 1.86, 11.133], [10.113, 4.796, 7.328], [2.876, 5.554, 7.034], [8.895, 7.682, 9.071], [7.327, 1.977, 9.993], [7.048, 4.112, 14.423], [4.324, 0.994, 13.727], [9.599, 9.424, 11.512], [7.087, 8.979, 17.372], [8.03, 8.326, 7.866], [3.516, 4.174, 10.51], [1.516, 6.285, 6.449], [5.22, 9.627, 11.021], [9.687, 6.41, 17.134], [4.183, 9.732, 8.365], [7.903, 2.582, 12.429], [0.881, 2.665, 6.233], [4.234, 6.1, 6.31], [9.452, 8.784, 10.06], [4.177, 7.63, 13.637], [2.77, 9.025, 10.291], [2.493, 5.442, 10.222], [3.01, 3.944, 6.84], [10.464, 6.344, 6.989], [6.355, 4.455, 5.625], [4.367, 0.51, 7.403], [9.793, 3.649, 14.345], [0.888, 0.45, 9.716], [6.217, 6.282, 9.51], [2.219, 2.569, 7.152], [7.271, 3.165, 6.04], [0.397, 1.962, 9.373], [5.114, 7.497, 9.588], [9.401, 7.14, 5.983], [5.075, 1.674, 8.306], [6.711, 1.712, 15.667], [9.201, 10.142, 24.176], [3.846, 7.33, 20.811], [1.965, 4.897, 18.502], [5.701, 8.679, 22.783], [9.166, 6.188, 20.476], [2.201, 0.902, 22.596], [2.202, 3.427, 22.785], [7.452, 0.936, 24.552], [0.52, 3.588, 19.246], [1.86, 7.475, 18.983], [10.129, 8.171, 14.694], [7.45, 7.56, 23.073], [3.95, 6.187, 24.544], [5.658, 7.092, 18.82], [7.278, 10.337, 15.704], [2.202, 10.144, 24.178], [3.952, 8.995, 24.604], [9.199, 0.896, 22.593], [5.657, 5.672, 20.315], [7.407, 2.223, 20.949], [6.465, 1.623, 18.629], [5.216, 9.666, 19.519], [5.576, 4.256, 18.675], [6.445, 2.141, 13.748], [3.952, 0.936, 24.548], [2.202, 8.677, 22.785], [3.743, 2.059, 16.896], [5.702, 6.153, 22.591], [2.201, 1.006, 20.433], [3.951, 2.312, 23.077], [9.201, 3.422, 22.788], [5.701, 4.896, 24.173], [7.448, 3.746, 24.603], [3.95, 7.563, 23.075], [2.181, 5.952, 20.442], [7.45, 8.994, 24.6], [7.425, 3.327, 18.624], [3.76, 7.931, 17.043], [0.453, 3.743, 24.603], [7.311, 7.212, 20.913], [5.702, 10.145, 24.176], [9.203, 8.674, 22.785], [0.449, 6.184, 24.553], [7.095, 8.606, 19.334], [3.824, 4.791, 20.413], [9.205, 6.146, 22.592], [3.806, 8.344, 19.0], [2.196, 6.151, 22.594], [3.952, 3.746, 24.602], [0.543, 2.157, 20.909], [3.702, 3.686, 17.997], [0.451, 7.557, 23.078], [8.205, 3.84, 16.776], [5.902, 0.939, 20.409], [8.188, 6.391, 16.46], [0.452, 8.993, 24.604], [7.451, 6.187, 24.544], [7.597, 4.846, 20.095], [2.201, 4.895, 24.176], [7.45, 2.309, 23.078], [9.331, 2.624, 18.886], [0.411, 4.855, 20.755], [0.452, 2.308, 23.077], [5.701, 3.429, 22.782], [7.495, 10.101, 20.531], [4.02, 1.704, 20.867], [0.462, 7.37, 20.966], [5.704, 0.903, 22.596], [9.201, 4.894, 24.176], [0.449, 0.934, 24.548], [0.066, 5.502, 16.113], [8.58, 4.64, 15.17], [1.485, 9.727, 15.903], [9.256, 10.198, 15.991], [3.78, 5.023, 16.547], [7.308, 8.228, 14.561], [2.37, 2.849, 13.094], [7.06, 0.255, 13.656], [0.56, 9.931, 20.936], [10.234, 10.176, 18.611], [10.462, 7.91, 17.173], [9.22, 0.928, 20.358], [5.303, 9.574, 15.492], [2.4, 9.866, 19.23], [0.87, 4.318, 12.819], [8.815, 6.095, 13.873], [9.181, 8.045, 19.453], [5.858, 7.502, 16.309], [2.219, 6.333, 16.233], [3.472, 0.263, 15.866], [0.502, 8.838, 19.492], [9.752, 5.623, 18.568], [2.125, 2.392, 18.971], [5.533, 9.289, 13.111]]}, "structure_after_r2SCAN": {"cell_angstrom": [10.5, 10.5, 30.0], "elements": "O Si O O O O O O O O O O O Si Si Si O O Si Si O O O O Si Si O Si Si O Si O Si O O O O Si O Si Si O O O Si O O O O O Si O O O O O O O Si O Si O Si O O Si Si Si Si O O O O Hf O O O Hf O O O Hf O O Hf O O Hf Hf O O Hf O O O O Hf O O O O Hf Hf O Hf O Hf Hf O Hf O O O Hf O O Hf O O Hf O O O Hf Hf O Hf O O O O Hf Hf O O Hf O O O O O Hf O O W O O O O O O O O O Y O O Y O O Y Y Y W O O Y", "tags": "10011000111011110011001000001110011011000111110101101001111000011100110012112122211122112221111112212122222121121222112122112111221221122111222111111111111111111111111", "positions_angstrom": [[8.766, 8.425, 12.265], [8.002, 7.991, 6.282], [7.133, 3.147, 7.653], [7.794, 6.724, 9.808], [1.097, 5.144, 10.807], [8.863, 3.274, 5.745], [6.727, 7.056, 5.895], [1.797, 2.548, 8.732], [0.69, 9.609, 11.812], [4.59, 5.041, 12.802], [3.184, 6.585, 11.334], [3.029, 1.208, 6.818], [8.871, 0.393, 11.426], [3.474, 1.893, 12.456], [10.542, 9.236, 15.6], [3.594, 6.338, 12.912], [7.755, 9.486, 5.62], [6.931, 1.698, 5.396], [4.806, 4.293, 11.379], [1.817, 10.199, 10.778], [6.109, 5.636, 8.028], [7.339, 0.576, 7.756], [10.054, 2.526, 10.669], [2.779, 5.827, 8.633], [5.842, 5.8, 6.441], [6.678, 1.872, 8.523], [9.803, 2.257, 8.2], [6.895, 0.259, 6.197], [4.369, 8.969, 9.79], [2.267, 5.953, 13.79], [8.746, 7.738, 13.716], [10.271, 7.116, 8.413], [10.006, 3.238, 6.882], [2.784, 0.836, 11.445], [4.92, 2.701, 11.913], [5.298, 10.439, 6.2], [5.969, 5.074, 10.574], [8.541, 1.924, 11.085], [10.113, 4.796, 7.328], [2.876, 5.554, 7.034], [8.895, 7.682, 9.071], [7.345, 1.997, 9.973], [6.964, 4.216, 14.24], [4.294, 1.044, 13.61], [9.611, 9.484, 11.393], [7.16, 9.014, 17.041], [8.03, 8.326, 7.866], [3.508, 4.189, 10.448], [1.516, 6.285, 6.449], [5.224, 9.693, 10.93], [9.763, 6.489, 16.753], [4.183, 9.732, 8.365], [7.909, 2.667, 12.348], [0.881, 2.665, 6.233], [4.234, 6.1, 6.31], [9.461, 8.886, 9.93], [4.415, 7.514, 13.67], [2.774, 9.001, 10.272], [2.538, 5.5, 10.222], [3.01, 3.944, 6.84], [10.464, 6.344, 6.989], [6.355, 4.455, 5.625], [4.367, 0.51, 7.403], [9.723, 3.643, 14.167], [0.877, 0.434, 9.656], [6.236, 6.292, 9.496], [2.219, 2.569, 7.152], [7.271, 3.165, 6.04], [0.404, 1.96, 9.353], [5.141, 7.508, 9.577], [9.401, 7.14, 5.983], [5.075, 1.674, 8.306], [6.811, 1.78, 15.471], [9.274, 10.24, 23.766], [3.892, 7.439, 20.452], [2.022, 5.04, 18.051], [5.774, 8.777, 22.373], [9.237, 6.278, 20.084], [2.274, 1.0, 22.186], [2.274, 3.525, 22.374], [7.524, 1.034, 24.142], [0.589, 3.696, 18.818], [1.924, 7.598, 18.585], [10.15, 8.203, 14.392], [7.523, 7.658, 22.662], [4.022, 6.285, 24.134], [5.676, 7.198, 18.458], [7.334, 10.394, 15.451], [2.274, 10.242, 23.767], [4.025, 9.092, 24.194], [9.272, 0.994, 22.183], [5.735, 5.78, 19.933], [7.486, 2.335, 20.513], [6.455, 1.71, 18.248], [5.287, 9.771, 19.169], [5.685, 4.362, 18.356], [6.421, 2.21, 13.594], [4.024, 1.034, 24.137], [2.274, 8.775, 22.375], [3.824, 2.298, 16.506], [5.774, 6.251, 22.181], [2.28, 1.146, 20.022], [4.024, 2.41, 22.667], [9.274, 3.52, 22.378], [5.774, 4.994, 23.763], [7.521, 3.844, 24.192], [4.022, 7.661, 22.664], [2.234, 6.062, 20.043], [7.523, 9.092, 24.189], [7.485, 3.378, 18.36], [3.765, 8.189, 16.718], [0.525, 3.841, 24.192], [7.383, 7.307, 20.518], [5.775, 10.243, 23.766], [9.275, 8.771, 22.374], [0.521, 6.282, 24.142], [7.141, 8.698, 18.962], [3.873, 4.914, 19.957], [9.277, 6.244, 22.182], [3.868, 8.483, 18.665], [2.268, 6.249, 22.184], [4.024, 3.844, 24.192], [0.614, 2.264, 20.501], [3.817, 3.893, 17.628], [0.523, 7.655, 22.668], [8.225, 3.962, 16.549], [5.961, 1.022, 20.017], [8.261, 6.464, 16.121], [0.524, 9.091, 24.194], [7.523, 6.285, 24.134], [7.681, 4.95, 19.77], [2.273, 4.993, 23.766], [7.523, 2.407, 22.668], [9.421, 2.694, 18.499], [0.499, 4.943, 20.35], [0.524, 2.406, 22.666], [5.774, 3.526, 22.372], [7.578, 10.212, 20.127], [4.091, 1.827, 20.476], [0.544, 7.466, 20.566], [5.776, 1.0, 22.185], [9.274, 4.992, 23.766], [0.522, 1.032, 24.138], [0.165, 5.592, 15.762], [8.529, 4.707, 14.917], [1.543, 9.784, 15.56], [9.329, 10.282, 15.643], [4.039, 5.388, 16.325], [7.324, 8.273, 14.336], [2.38, 2.927, 12.964], [7.039, 0.327, 13.436], [0.62, 10.022, 20.53], [10.324, 10.288, 18.187], [10.524, 7.996, 16.832], [9.304, 1.017, 19.951], [5.345, 9.679, 15.27], [2.49, 10.021, 18.828], [0.88, 4.433, 12.817], [8.82, 6.118, 13.59], [9.264, 8.161, 19.09], [5.756, 7.505, 15.94], [2.279, 6.517, 16.039], [3.518, 0.343, 15.696], [0.547, 8.941, 19.085], [9.837, 5.727, 18.201], [2.218, 2.54, 18.585], [5.572, 9.322, 12.97]]}, "run_times": ["melt and quench of 2 cells with the learned potential PET-MAD, 64 runs (167 atoms): 2,083 to 6,681 s each on 4 vCPUs (AMD EPYC, Intel Xeon).", "r²SCAN relaxation, 128 runs (167 atoms): 107 to 625 s each on 16 vCPUs (AMD EPYC, Intel Xeon).", "HSE06 single point, 4 runs (167 atoms): 434 to 575 s each on 16 vCPUs (AMD EPYC)."]}